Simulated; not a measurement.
{"formula": "SnO2", "space_group": "P4_2/mnm", "property": "point defect", "of": {"defect": "In on Sn's site"}, "method": {"name": "r²SCAN supercell at one k-point, searched from several starting structures in PBEsol, corrected for its size, and set against HSE06's band edges, with the energies of the states that are stable or nearly so from a larger supercell of 144 atoms", "program": "VASP 6.6.1, with our DFT code for the band edges and the permittivity, and pydefect 0.10.1 for the correction", "known_error": "Twenty-four acceptors' levels were 0.26 eV from measured ones on average, and mostly too deep, and localised holes were up to 0.8 eV too deep; formation energies were 0.5 eV off for Schottky and Frenkel pairs, nearly all in halides, and a like calculation of neutral oxygen vacancies was 0.8 eV off; those tests had no larger supercell, with which 21 acceptors' error fell from 0.22 to 0.16 eV."}, "notes": ["Charges from +1 to −1 were calculated, in a supercell of 72 atoms whose images lie 9.5 Å apart. There, at one mean-value k-point, away from Γ, VASP relaxed twelve defect structures with PBEsol, and then, with r²SCAN, the best at each charge that the defect held. A relaxation stops, often at its first step in the second functional, once it is predicted to gain under 4 meV more in the first or 8 meV in the second, and that gain is counted. One that runs out of steps may have up to 50 meV left. The size correction (after Kumagai and Oba) uses a static permittivity of 9.6 to 11.9 by axis.", "O₂ is taken as no richer than at 1000 K and 1 bar, and all else is at 0 K.", "The remaining notes are on the crystal's structure and ground state.", "The gap of an oxide of Zn, Cd, In or tetravalent Sn in r²SCAN is often half the real one."], "caution": "Some of these results are doubtful; see the notes after them.", "values": {"host_band_gap_eV": 2.84, "stable_charges": [0, -1], "further_charges_may_be_stable": true, "transition_levels": [{"charges": "0/-1", "above_valence_band_eV": 0.85, "below_conduction_band_eV": 1.99, "kind": "hole localised at the defect"}], "formation_energy_with_fermi_level_at_valence_band_top_eV": {"+1": 2.57, "0": 2.11, "-1": 2.96}, "formation_energy_with_fermi_level_in_mid_gap_eV": 1.54, "growth_for_these_energies": {"favours_the_defect": "most", "chemical_potentials_from_elements_at_0_K_eV": {"In": -2.98, "Sn": -3.41}, "in_equilibrium_with": ["O₂ gas at 1000 K and 1 bar", "solid In₂O₃ from the Materials Project"]}, "unpaired_electrons": {"0": 1, "-1": 0}, "capture_of_a_carrier": {"charge_before": 0, "captures": "electron", "zero_phonon_line_eV": 1.99, "relaxation_energy_eV": 1.03, "mean_phonon_energy_meV": 50, "huang_rhys_factor": 20.6, "classical_barrier_to_nonradiative_capture_eV": 0.23, "emission_peak_if_radiative_eV": 0.97, "emission_width_at_300_K_eV": 0.62}}, "structure": {"cell": {"a": 4.76, "c": 3.201}, "sites": [["Sn", "2a", 0, 0, 0], ["O", "4f", 0.3059, 0.3059, 0]], "relaxed_in": "r²SCAN", "starting_structure": "a measured one from the Crystallography Open Database"}, "ground_state": {"method": "r²SCAN", "program": "our DFT code", "energy_above_hull_meV_per_atom": 0, "magnetic_order": "none"}, "notes_on_the_results": {"notes": ["Aligned by the mean electrostatic potential, HSE06's valence-band top lies 0.90 eV below r²SCAN's, and its conduction-band bottom 0.15 eV above r²SCAN's, whose gap is 1.80 eV with the supercell's settings. These values leave out spin–orbit coupling, which hardly changes the ground state's gap. Unless it is said below, a deep level stays put while those edges move, so its depth changes by that edge's shift.", "With r²SCAN, VASP also relaxed the states that are stable or nearly so in a larger supercell, of 144 atoms whose images lie 13.5 Å apart, and corrected them likewise. That changed their energies by +0.01 eV at 0 with the hole trapped and +0.03 eV at −1. The results include those changes, while the structures, the relaxation that follows a capture and any other state's energy are the first cell's. Counting from the valence-band top, the first cell alone gave (0/−1) at 0.83 eV.", "At the level (0/−1) the hole is localised on a single O (one with 1 In and 2 Sn neighbours). Its energy is taken from the orbital that it empties, in the distorted cell with that orbital filled, since r²SCAN would spread it out, and moves with the valence-band top from r²SCAN to HSE06. It isn't known whether the defect can turn positive, since no starting structure put a second hole into the first one's distortion.", "At a charge of −1, it has 6 O at 2.11 to 2.14 Å, where Sn had 6 O at 2.06 Å. At a charge of 0 the defect has the localised hole. 80% of its orbital is on one O. The O's 2 bonds to Sn, of 2.02 Å, lengthen by 0.11 Å, and its bond to In, of 2.14 Å, lengthens by 0.13 Å.", "At a charge of +1 it or the atoms near it can rearrange, but the best such structure that was found misses being stable by 0.46 eV where it comes nearest: it has 6 O at 2.01 to 2.33 Å, where Sn had 6 O at 2.06 Å, and lies 0.3 Å off the site, and one O atom has moved 1.1 Å off its site, and two O have formed a bond of 1.53 Å.", "At a charge of 0 the defect can capture an electron from the conduction-band bottom, which frees 1.99 eV. The atoms then move, by 2.6 amu^½ Å in mass-weighted distance, and give 1.03 eV to phonons, so the emission peaks at 0.97 eV. Of that relaxation, 0.32 eV is the correction for the cell's size, mostly for the ions' polarisation beyond it. The motion and its forces are only those within the cell. By the forces that set off that motion, the phonons' mean energy is 50 meV, and so the Huang–Rhys factor is 21. That makes the band 0.53 eV wide at half its height in the cold, and 0.62 eV at 300 K. The two states' parabolas cross 0.23 eV up, which is the classical barrier to capture without light. Any error in HSE06's gap passes into these energies. Stiff modes rule the phonons' mean energy, so the Huang–Rhys factor is a lower bound. In our tests in GaN, this method's emission peaks were 0.15 to 0.9 eV too low.", "By this method a hole also traps itself in the perfect crystal, by 0.19 eV, so no more than the rest of its depth binds it to the defect.", "Only the nearest neighbours are listed, so longer bonds may be left out. HSE06 often makes so wide a gap too narrow, by a few tenths of an eV or, in the widest, by over 2 eV, so levels may lie further from one edge or both than is given, and one just inside the true gap may be missed. The edges' error also passes into the formation energies of charged states, and of those with a shallow or localised carrier.", "This defect has settled charges or levels only in r²SCAN, so no other functional confirms them. The defect wasn't calculated in DD-RSH-CAM.", "Across a series of dopants on Sn's site in this crystal, r²SCAN, HSE06 and DD-RSH-CAM only partly agree on the trend of the levels that all three give as values. Among 12 dopants, 15 pairs of those levels have the same charges and lie at least 5% of the gap apart in some functional, and all three put 10 of these pairs in the same order. That leaves out any level that one of them doesn't settle, on which they may agree less. On whether a dopant can turn positive, negative, both or neither anywhere in the gap, they agree for 8 of the 12 whose stable charges all three give."]}, "run_times": {"this_property": ["Our DFT code, r²SCAN single point (6 atoms, 175 k-points): 2 s on 4 vCPUs (AMD EPYC).", "Our DFT code, HSE06 single point (6 atoms, 175 k-points): 9 s on 16 vCPUs (AMD EPYC).", "Our DFT code, r²SCAN single point with band energies (6 atoms, 250 k-points, bands at 4 k-points): 5 s on 4 vCPUs (AMD EPYC).", "Our DFT code, r²SCAN DFPT Γ-point phonons, permittivity and Born charges with their ground state (6 atoms, 192 k-points, further k-points of its own for the field's response): 4 s on one H100 GPU.", "pydefect, finite-size charge corrections, 19 runs: 2 to 4 s each on 4 vCPUs (AMD EPYC), summing to 49 s.", "Its runs, timed or not, include those on the perfect crystal, and any on an element, but not those behind its hull of competing phases."]}}